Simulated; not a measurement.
{"formula": "SrHfN2", "space_group": "R-3m", "property": "electric field gradients and quadrupole couplings", "method": {"name": "r²SCAN", "program": "dft", "known_error": "In our tests on 74 crystals, 83 quadrupole couplings of various elements lay typically 10% from the measured ones, and within 25% four times in five, though small ones can be far off."}, "notes": ["The gradients are for atoms at rest. Vzz is the tensor's principal value of largest size. A coupling is the size of eQVzz/h, for the isotope's tabulated quadrupole moment Q (Stone, IAEA, INDC(NDS)-0833, 2021).", "Spin–orbit coupling is left out, which can move the gradients at and beside Hf. In our tests it moved some heavy elements' by next to nothing, and Bi's in Bi₂Se₃ by over half.", "The remaining notes are on the crystal's structure and ground state.", "A real form can lie above another if it is made at high pressure or temperature. DFT can also misrank two forms, as r²SCAN puts rutile above anatase, and hcp Co above bcc."], "caution": "The crystal's structure or ground state is in some doubt; see the notes after the results.", "values": {"sites": {"Sr": {"Vzz_1e21_V_per_m2": -11.9, "asymmetry": 0.0, "isotope": "87Sr", "quadrupole_coupling_size_MHz": 88.0, "highest_NQR_line_MHz": 14.7}, "Hf": {"Vzz_1e21_V_per_m2": 9.71, "asymmetry": 0.0, "isotope": "177Hf", "quadrupole_coupling_size_MHz": 791, "highest_NQR_line_MHz": 170}, "N": {"Vzz_1e21_V_per_m2": 0.028, "asymmetry": 0.0, "Vzz_axis": "along c", "isotope": "14N", "quadrupole_coupling_size_MHz": 0.014, "highest_NQR_line_MHz": 0.01}}}, "structure": {"cell": {"a": 3.341, "c": 17.712}, "sites": [["Sr", "3a", 0, 0, 0], ["Hf", "3b", 0, 0, 0.5], ["N", "6c", 0, 0, 0.2328]], "relaxed_in": "r²SCAN", "starting_structure": "a calculated one from the Materials Project"}, "ground_state": {"method": "r²SCAN", "program": "dft", "energy_above_hull_meV_per_atom": 17, "magnetic_order": "none"}, "notes_on_the_results": {"notes": ["By Löwdin's projections, N's p orbital along the axis of Vzz holds 1.41 electrons, and the two across it 1.42 each on average. These counts move charge from anions to cations, so they compare only between sites with like neighbours, and to about 0.03 electron. In our tests an imbalance of under 0.2 electron followed the gradient poorly.", "The remaining notes are on the crystal's structure and ground state.", "The crystal lies 17 meV per atom above another structure of this formula, one from the Materials Project in space group P4/nmm.", "At its size, the gap in r²SCAN is typically 20 to 40% too narrow, by our tests, and can be under half the real one."]}, "run_times": {"this_property": ["r²SCAN single point with electric field gradients (4 atoms, 864 k-points): 7 s on 4 vCPUs (AMD EPYC).", "r²SCAN single point (4 atoms, 864 k-points): 7 s on 4 vCPUs (AMD EPYC).", "Together these used 56 vCPU-seconds."]}}